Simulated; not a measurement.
{"formula": "NaGdGeO4", "space_group": "Pnma", "property": "Mössbauer parameters", "of": {"nucleus": "155Gd"}, "method": {"name": "r²SCAN", "program": "dft", "known_error": "In our tests its isomer shifts missed 17 measured ones by 0.02 mm/s on average, of a range of 0.7."}, "notes": ["The parameters are for atoms at rest. Velocities are for the γ ray of 86.5 keV. The coupling is eQVzz, for the ground level's tabulated quadrupole moment Q of +1270 mb (Stone, IAEA, INDC(NDS)-0833, 2021).", "The isomer shift is against a source in SmPd₃, from the density at the nucleus by a straight line that is fitted to the measured shifts of 17 sites. Thirteen of those sites are in closely related silicides, and none is in an oxide. In our tests on three metals, Vzz was 0.4 to 1.6 times the measured one.", "Spin–orbit coupling is left out, which can move the gradients at and beside Gd. In our tests it moved some heavy elements' by next to nothing, and Bi's in Bi₂Se₃ by over half.", "The gradients are those of the magnetic state, whose order, uneven filling of the orbitals or slight distortion can give a site a gradient or an asymmetry that the structure's symmetry forbids.", "The remaining notes are on the crystal's structure and ground state.", "The gap in r²SCAN is typically 20 to 30% too narrow, by our tests.", "r²SCAN can choose the wrong magnetic order, or give one to a crystal that really has none."], "caution": "The crystal's structure or ground state is in some doubt; see the notes after the results.", "structure": {"cell": {"a": 11.53, "b": 6.533, "c": 5.291}, "sites": [["Na", "4a", 0, 0, 0], ["Gd", "4c", 0.2218, 0.25, 0.4998], ["Ge", "4c", 0.4047, 0.25, 0.0596], ["O", "4c", 0.0452, 0.25, 0.3179], ["O", "4c", 0.3922, 0.25, 0.7337], ["O", "8d", 0.1707, 0.5442, 0.7099]], "relaxed_in": "r²SCAN", "starting_structure": "a calculated one from the Materials Project"}, "values": {"sites": {"Gd": {"isomer_shift_mm_per_s": 0.5, "quadrupole_coupling_mm_per_s": 7.1, "Vzz_1e21_V_per_m2": 16.1, "asymmetry": 0.41, "Vzz_axis": "at 76° to its shortest bond (to O)"}}}, "ground_state": {"method": "r²SCAN", "program": "dft", "energy_above_hull_meV_per_atom": 0, "magnetic_order": "antiferromagnetic", "kind_of_order_is_decided_in_this_method": false}, "notes_on_the_results": {"notes": ["No hyperfine field is given, since in our tests at Eu and Gd its contact part was 3 to 8 times the whole measured field.", "The remaining notes are on the crystal's structure and ground state.", "The magnetic order is undecided, since the lowest states are too close to rank with confidence.", "The gap depends on the order: in r²SCAN and on the same k-points, another state, with a net moment of 3.5 μB per formula unit, has a gap that is 0.08 eV narrower."]}, "run_times": {"this_property": ["r²SCAN single point with electric field gradients (28 atoms, 108 k-points, spin-polarised): 70 s on 16 vCPUs (AMD EPYC)."]}}